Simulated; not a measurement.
{"formula": "LiZrCl4", "space_group": "P2/m", "property": "magnetic ground state among collinear orders", "method": {"name": "r²SCAN+rVV10", "program": "dft", "known_error": "On oxides and halides that come out as metals without a U in our tests, it told rightly whether a magnet has a net moment or is an antiferromagnet in 25 of 44, and gave moments to 32 of 38 that have no magnetic order. Its competing phases and elements may have used any of our builds. Put on one zero, their energies agreed within 0.13 meV per atom in nine of ten, but about one magnetic run in fifty ended in another state."}, "notes": ["The moments are spins alone, and a site's is that within a sphere whose radius is about 0.4 of its atom's shortest bond.", "The polarisation is averaged over about 0.1 eV.", "Without a U, r²SCAN+rVV10 can turn an insulating oxide or halide with moments into a metal.", "r²SCAN+rVV10 can give a metal moments that are too large, or that the real one lacks, and can choose the wrong order."], "caution": "Some of these results are doubtful; see the notes after them.", "values": {"magnetic_order": "ferromagnetic", "kind_of_order_is_decided_in_this_method": false, "net_moment_μB_per_formula_unit": 0.18, "magnetisation_T": 0.016, "site_moments_μB": {"Zr": 0.09}, "spin_polarisation_at_fermi_level_percent": 52, "list_of_orders": [{"order": "parallel spins", "energy_meV_per_magnetic_atom": 0}, {"order": "no moments", "energy_meV_per_magnetic_atom": 9.6}]}, "structure": {"cell": {"a": 6.455, "b": 3.418, "c": 6.015, "beta": 88.49}, "sites": [["Li", "1a", 0, 0, 0], ["Zr", "1e", 0.5, 0.5, 0], ["Cl", "2m", 0.33, 0, 0.7404], ["Cl", "2n", 0.1734, 0.5, 0.2287]], "relaxed_in": "r²SCAN+rVV10", "starting_structure": "a calculated one from the Alexandria database"}, "ground_state": {"method": "r²SCAN+rVV10", "program": "dft", "energy_above_hull_meV_per_atom": 46}, "notes_on_the_results": {"notes": ["By their coarse meshes of k-points, the list's energies can be several meV off.", "The magnetic order is undecided, since the lowest states are too close to rank with confidence. The values are for one of them.", "No state is clearly lower than this one, of those found from seven collinear starts. The list's distances and energies, per Zr, are from rougher runs with fewer k-points, on the structure relaxed from parallel spins. With the two compared states relaxed and with the full k-points, the best other state lies 3.8 meV per Zr higher. One rougher run, whose opposed spins are slight within the atomic spheres, ended 0.5 meV per Zr above parallel spins, and isn't counted among the other states."]}}